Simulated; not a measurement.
{"formula": "Ba2VF8", "space_group": "C2/m", "property": "magnetic ordering temperature, exchange couplings and magnons", "method": {"name": "r²SCAN+U (U = 1 eV on V) fit to collinear orders' energies, with a classical Monte Carlo", "program": "The DFT code and UppASD 6.0.2", "known_error": "On oxides and fluorides with a U it was mostly too low, and came within a quarter of the measured ordering temperature for 7 of 9 in our first test but only 1 of 11 in a second, where it gave 0.1 to 2 times the measured one, and it was far too high for a ferromagnetic iodide."}, "notes": ["These values belong to the calculated collinear order, which may well not be the real one, and another order would have others.", "The couplings are from the energies of collinear orders, with the relaxed crystal held. 10 runs were made, in cells of up to 22 atoms. The k-meshes have 30 to 36 points.", "The model leaves out anisotropy, which can hold a collinear order against a small gain.", "The Curie–Weiss temperature is much rougher than an ordering temperature, and can have the wrong sign where couplings compete.", "A coupling's neighbours are the number of such pairs that an atom of its first site has, on average.", "With the same couplings, quantum spins S would have mean-field and Curie–Weiss temperatures (S + 1)/S times as large as these classical ones.", "With a U the couplings and magnons may still be too strong. Classical spins order too low, which can hide that in the temperature.", "The remaining notes are on the crystal's structure and ground state.", "In our tests on five chlorides and bromides, the gap in r²SCAN with a U was up to 1.5 eV too narrow. We have tested no fluoride, whose gap may be several eV too narrow.", "r²SCAN+U can choose the wrong magnetic order, or give one to a crystal that really has none.", "A U can give moments to a compound with one d electron that really has none, as it does the metal SrVO₃, and VO₂, whose ions really pair."], "caution": "Some of these results are doubtful; see the notes after them.", "structure": {"cell": {"a": 6.351, "b": 14.874, "c": 4.702, "beta": 130.08}, "sites": [["Ba", "4g", 0, 0.3384, 0], ["V", "2a", 0, 0, 0], ["F", "4h", 0, 0.2401, 0.5], ["F", "4i", 0.2278, 0, 0.8776], ["F", "8j", 0.2219, 0.0884, 0.3362]], "relaxed_in": "r²SCAN+U (U = 1 eV on V)", "starting_structure": "a calculated one from the Alexandria database"}, "values": {"curie_temperature_K": null, "mean_field_temperature_K": null, "curie_weiss_temperature_K": -1.0, "model_keeps_the_order": false, "magnon_bandwidth_meV": null, "mean_spins_with_what_they_induce_μB": {"V": 1.0}, "chief_couplings": [{"pair": "V–V", "distance_Å": 4.7, "neighbours": 2, "J_meV": -0.07}, {"pair": "V–V", "distance_Å": 4.9, "neighbours": 2, "J_meV": -0.07}, {"pair": "V–V", "distance_Å": 6.35, "neighbours": 2, "J_meV": 0.0}, {"pair": "V–V", "distance_Å": 8.09, "neighbours": 4, "J_meV": 0.0}, {"pair": "V–V", "distance_Å": 8.26, "neighbours": 4, "J_meV": 0.0}]}, "ground_state": {"method": "r²SCAN+U", "program": "dft", "energy_above_hull_meV_per_atom": 24, "magnetic_order": "ferromagnetic", "kind_of_order_is_decided_in_this_method": false}, "notes_on_the_results": {"notes": ["They are fitted to E = −Σ J e·e over pairs of unit vectors, so a positive J favours parallel spins. There are 5 couplings, out to 8.3 Å, which take in those of longer bonds. The fit has no separate term for one bond within that reach, at 7.20 Å, so its coupling is either missing or taken in by others. They have as many terms as there are energies, so nothing tests the fit. One of the orders lies 0.27 meV per spin below the calculated order.", "All of one atom's couplings add up to: V −0.27 meV.", "Cooled in UppASD, the model ends in another collinear order, 0.27 meV per spin below this order. In that state the V–V pairs at 4.70 Å that are parallel in this order have a mean cosine of −1.00, and the V–V pairs at 4.90 Å that are parallel in this order have a mean cosine of −1.00.", "In a classical Monte Carlo (UppASD) the cooled state orders at 0.60 K, against 1.1 K in mean field. Since that state isn't the collinear order that was calculated, neither of its temperatures is given as a value.", "The remaining notes are on the crystal's structure and ground state.", "The magnetic order is undecided, since the lowest states are too close to rank with confidence.", "The gap depends on the order: in r²SCAN+U and on the same k-points, another state, with opposed spins and no net moment, has a gap that is 0.16 eV wider."]}, "run_times": {"this_property": ["r²SCAN+U single point, 6 runs (22 atoms, 36 k-points, spin-polarised): 9 to 15 s each on 16 vCPUs (AMD EPYC), summing to 67 s.", "r²SCAN+U single point, 4 runs (22 atoms, spin-polarised): from 23 s (32 k-points) to 31 s (30 k-points) on 4 vCPUs (AMD EPYC), summing to 1.8 min.", "UppASD, classical Heisenberg Monte Carlo temperature scan with the model's ground state (1 spin and 7 couplings per cell, supercells of some thousands of spins): 32 s on 16 vCPUs (Intel Xeon).", "Together these used 33 vCPU-minutes."]}}